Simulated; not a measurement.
{"material": "Im-3m Mo(110) on Pm-3m MgAu(110)", "family": "joints between two conductors", "design": {"substrate": "MgAu", "film": "Mo", "fit": 1}, "method": "One abrupt interface between two stoichiometric slabs in vacuum, at 0 K, with the film strained to the substrate. Indices are on the axes of each space group's standard setting. Each crystal was relaxed beforehand in r²SCAN+rVV10 in VASP. The learned potential PET-MAD ranked its faces and endings, and with D3 chose the arrangement, and but for magnetic metals and some other magnets set the film's thinning and inner displacements and each slab's far face, which DFT holds as they are. r²SCAN+rVV10 in our DFT code (PAW, 480 eV, dipole correction) relaxed up to 6 Å on each side of the interface, and the same atoms of each slab alone, for up to three pairs of endings. The values are those of the pair with the highest work of separation less the cost of its two cuts, which is the potential's less what the bare slabs gain in DFT.", "check_against_measurements": {"summary": "The works were compared with published values for 30 pairs. The 6 pairs of solid elements, whose values rest on estimated surface energies, were 0.27 J/m² off (root mean square), but the 24 of a metal on a carbide, nitride or boride, mostly measured as liquid drops and then raised by 28% (the median by which the solid metals' calculated surface energies exceed their liquids' measured surface tensions), were 1.3 J/m² too high on average, and their differences hardly beat predicting none (1.15 against 1.26 J/m²). The work functions of 41 faces, nearly all of elements, were 0.31 eV off, and 0.11 eV too low on average. Works between other compounds, and the distance, are unchecked. About a fifth of the library was added after this comparison: most of its magnets, ordered alloys and semimetals, every crystal of over 24 atoms, and those with Pr, Nd or a noble gas.", "properties": {"work of separation": {"bar": "missed, with an error in a change of 1.18 J/m², against a bar of 0.45 and 1.44 for predicting no change", "least_change_taken_as_resolved": "1.45 J/m²"}, "contact potential": {"bar": "missed, with an error in a change of 0.41 eV, against a bar of 0.30 and 0.82 for predicting no change", "least_change_taken_as_resolved": "0.45 eV"}}}, "warnings": ["Nothing tests how far the two crystals would react in time, or whether this interface could be grown. Other faces, endings or oxygen contents can give very different values."], "substrate": {"formula": "MgAu", "space_group": "Pm-3m", "lattice_lengths_A": [3.253, 3.253, 3.253], "face": "(110)", "cells_in_the_ending": 1, "outer_planes_before_relaxing": "MgAu, MgAu at 2.3 Å", "on_the_relaxed_bare_face": "each element's outermost atom lies at a depth of 0.0 Å for Mg and 0.2 Å for Au", "bare_work_function_eV": 4.23}, "film": {"formula": "Mo", "space_group": "Im-3m", "lattice_lengths_A": [3.149, 3.149, 3.149], "face": "(110)", "cells_in_the_ending": 1, "outer_planes_before_relaxing": "Mo, Mo at 2.2 Å", "note": "The lattice lengths are the unstrained crystal's, and the bare levels the strained film's.", "bare_work_function_eV": 4.55}, "fit": "2 cells of Mo(110) on 1 of MgAu(110), with [001] along [001], in 15.0 Å² and 22 atoms; the film is strained by +3.3% and +3.3% in the plane and −2.6% along its normal", "values": {"work_of_separation_J_per_m2": 3.41, "shortest_distance_across_A": 2.79, "contact_potential_eV": 0.32}, "standard_errors": {}, "definitions": {"work_of_separation_J_per_m2": "The energy to part the interface into two relaxed slabs, with the film still strained.", "shortest_distance_across_A": "The shortest distance between an atom of the substrate and one of the film.", "contact_potential_eV": "The film's work function less the substrate's, on the bare faces that join."}, "search": ["the learned potential PET-MAD, with D3's dispersion, relaxed 32 placings, and has a work of separation of 3.67 J/m² for this one", "MgAu ends, before relaxing and in one cell of its face, in MgAu, MgAu at 2.3 Å"], "other_endings": [], "bonding": "shortest distance across 2.79 Å (Mo–Au, the film's atom first); contacts within 1.17 times their covalent radii and 0.7 Å of both atoms' shortest: Mo–Au 26.7 per nm² at 2.79–3.25 Å, Mo–Mg 26.7 per nm² at 2.91–3.34 Å", "structure": {"cell_A": [[3.253, 0.0, 0.0], [0.0, 4.601, 0.0], [0.0, 0.0, 35.84]], "symbols": "Mg Au Mg Au Mg Au Mg Au Mg Au Mo Mo Mo Mo Mo Mo Mo Mo Mo Mo Mo Mo", "substrate_atoms": 10, "positions_from_the_learned_potential_A": [[3.25, 4.6, 6.81], [1.63, 2.3, 6.97], [3.25, 2.3, 9.17], [1.62, 4.6, 9.16], [0.0, 0.0, 11.46], [1.63, 2.3, 11.46], [0.0, 2.32, 13.76], [1.63, 0.01, 13.75], [0.0, 0.06, 16.01], [1.63, 2.36, 16.1], [3.25, 0.06, 29.03], [1.62, 0.06, 27.0], [3.25, 0.06, 24.81], [1.62, 0.06, 22.66], [3.25, 0.06, 20.46], [1.63, 0.06, 18.37], [1.62, 2.36, 29.03], [3.25, 2.36, 27.0], [1.62, 2.36, 24.81], [3.25, 2.36, 22.66], [1.62, 2.36, 20.48], [0.0, 2.36, 18.39]], "relaxed_positions_A": [[3.25, 4.6, 6.81], [1.63, 2.3, 6.97], [3.25, 2.3, 9.17], [1.62, 4.6, 9.16], [0.0, 0.0, 11.46], [1.63, 2.3, 11.46], [-0.0, 2.32, 13.79], [1.63, 0.02, 13.74], [-0.0, 0.04, 16.01], [1.62, 2.34, 16.14], [3.26, 0.05, 29.06], [1.63, 0.05, 27.03], [3.25, 0.05, 24.83], [1.63, 0.06, 22.68], [3.25, 0.05, 20.51], [1.63, 0.05, 18.42], [1.63, 2.35, 29.06], [3.26, 2.35, 27.03], [1.63, 2.36, 24.83], [3.25, 2.36, 22.67], [1.62, 2.36, 20.52], [-0.0, 2.35, 18.42]], "largest_force_eV_per_A": 0.079}, "run_times": ["structure search with the learned potential PET-MAD and D3 (22 atoms): 70 s on 16 vCPUs (AMD EPYC).", "r²SCAN+rVV10 relaxation of a slab in our DFT code, 3 runs (10 to 22 atoms): 12 to 48 s each on 16 vCPUs (AMD EPYC).", "r²SCAN+rVV10 single point of a slab in our DFT code, 3 runs (10 to 22 atoms): 11 to 43 s each on 16 vCPUs (AMD EPYC)."]}